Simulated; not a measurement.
{"formula": "La2CuFeO6", "space_group": "R-3", "property": "lattice thermal conductivity", "of": {"temperature_K": 300}, "method": {"name": "the phonons' Boltzmann equation with three-phonon, four-phonon and isotope scattering but none by spins, and wave-like tunnelling between branches, on forces from r²SCAN+U", "program": "The DFT code, phono3py 4.13 and FourPhonon 1.3, with our own scripts for the force constants", "known_error": "In our test of r²SCAN near 300 K on 44 crystals that are bonded in three dimensions, it lay typically 13% above single crystals' measured values and 50% above polycrystals', and one in ten was off by a factor of 2. None of those was a metal or a magnet, or held hydrogen."}, "notes": ["The crystal is taken as perfectly ordered, and any mixing of its elements on one kind of site, as in a solid solution, would usually lower the conductivity, and greatly if their masses differ widely.", "The conductivity is a mean over directions, for the perfect lattice as it is at 0 K, whether or not that survives to this temperature.", "The forces are those of the ferrimagnetic state that was calculated, at 0 K. Heat that the spins carry is left out, and so is their scattering of phonons. That scattering would lower the lattice's part, above all where the spins are disordered. In our test at 300 K, MnF₂, MnO and MnTe, and NiO and Fe₂O₃ with a U, came out at 0.7 to 1.4 times their measured conductivities, but Cr₂O₃ at 3.4 times.", "The strongest bonds set the cubic forces' share, which says little of a loosely held atom.", "The carriers' medians are weighted by the heat that each mode carries, and that of the free path needn't be the product of the other two. These medians follow whichever modes still carry the heat, so more scattering can raise them.", "Branches are counted from the lowest at each wavevector.", "The phonons' mesh has 1,215 wavevectors, and a listed mode's share of the heat is that of all its equivalent wavevectors together. The modes nearest Γ also stand for the longer waves that the mesh misses, so their shares, and those of the lowest frequencies, depend on the mesh. The four-phonon rates are sampled at random, so the lifetime and share of a mode that is scattered mostly that way can be far off.", "Tunnelling between branches is in the conductivity, and is left out of the shares of the heat and of the medians.", "The heat capacity and the diffusivity too are the vibrations' alone.", "Wavevectors q are in the reciprocal axes of the conventional cell.", "The remaining notes are on the crystal's structure and ground state.", "r²SCAN+U can choose the wrong magnetic order, or give one to a crystal that really has none."], "caution": "Some of these results are doubtful; see the notes after them.", "values": {"conductivity_W_per_m_K": 2.7, "conductivity_by_axis_W_per_m_K": {"a": 2.6, "b": 2.6, "c": 3.0}, "isotopically_pure_conductivity_W_per_m_K": 2.7, "conductivity_in_100_nm_grains_W_per_m_K": 2.5, "conductivity_by_axis_within_one_100_nm_grain_W_per_m_K": {"a": 2.4, "b": 2.4, "c": 2.8}, "frequency_below_which_heat_is_carried_in_100_nm_grains_cm-1": {"50%": 142, "90%": 464}, "percent_of_heat_by_the_lowest_three_branches_in_100_nm_grains": 37, "lattice_thermal_diffusivity_mm2_per_s": 0.94, "isochoric_heat_capacity_MJ_per_m3_K": 2.89, "heat_carriers": {"median_free_path_nm": 2.3, "median_speed_km_per_s": 2.5, "median_lifetime_ps": 1.1, "percent_of_heat_capacity_that_carries_half_the_heat": 6.0}, "frequency_below_which_heat_is_carried_cm-1": {"50%": 115, "90%": 458}, "percent_of_heat_by_frequency_cm-1": {"0 to 100": 46, "100 to 200": 16, "200 to 300": 16, "300 to 400": 8, "400 to 500": 8, "500 to 600": 6}, "percent_of_heat_by_branch": {"1": 16, "2": 21, "3": 4, "4": 6, "5": 3, "6": 3, "7 to 30": 47}, "modes_that_carry_the_most_heat": [{"branch": 2, "at": "q = (1/9, 0, 0)", "equivalent_wavevectors": 6, "frequency_cm-1": 27, "speed_km_per_s": 3.5, "lifetime_ps": 12, "percent_of_heat": 2.5}, {"branch": 1, "at": "q = (0, 1/9, 1/5)", "equivalent_wavevectors": 6, "frequency_cm-1": 30, "speed_km_per_s": 3.3, "lifetime_ps": 11, "percent_of_heat": 1.5}, {"branch": 1, "at": "q = (1/9, 0, 0)", "equivalent_wavevectors": 6, "frequency_cm-1": 23, "speed_km_per_s": 3.5, "lifetime_ps": 6.7, "percent_of_heat": 1.3}, {"branch": 2, "at": "q = (1/9, 0, 1/5)", "equivalent_wavevectors": 6, "frequency_cm-1": 31, "speed_km_per_s": 3.3, "lifetime_ps": 9.1, "percent_of_heat": 1.2}, {"branch": 1, "at": "q = (1/9, 0, 1/5)", "equivalent_wavevectors": 6, "frequency_cm-1": 28, "speed_km_per_s": 3.4, "lifetime_ps": 6.4, "percent_of_heat": 1.0}, {"branch": 2, "at": "q = (1/9, 0, 2/5)", "equivalent_wavevectors": 6, "frequency_cm-1": 44, "speed_km_per_s": 3.2, "lifetime_ps": 9.3, "percent_of_heat": 0.9}, {"branch": 2, "at": "q = (0, 1/9, 1/5)", "equivalent_wavevectors": 6, "frequency_cm-1": 33, "speed_km_per_s": 3.5, "lifetime_ps": 5.6, "percent_of_heat": 0.9}, {"branch": 2, "at": "q = (1/9, 1/9, 0)", "equivalent_wavevectors": 6, "frequency_cm-1": 46, "speed_km_per_s": 3.2, "lifetime_ps": 7.9, "percent_of_heat": 0.9}], "heat_capacity_weighted_anharmonic_linewidth_percent_of_frequency": 3.7, "cubic_forces_at_classical_thermal_displacements_percent_of_harmonic": 15, "four_phonon_percent_of_heat_carrying_phonons_scattering": 16, "tunnelling_percent_of_conductivity": 17}, "structure": {"cell": {"a": 5.543, "c": 13.299}, "sites": [["La", "6c", 0, 0, 0.2495], ["Cu", "3a", 0, 0, 0], ["Fe", "3b", 0, 0, 0.5], ["O", "18f", 0.0015, 0.4397, 0.2499]], "relaxed_in": "r²SCAN+U (U = 2.5 eV on Fe)", "starting_structure": "a calculated one, made by putting other elements into a structure from the Materials Project or the Crystallography Open Database and relaxing it with the learned potential PET-OMat"}, "ground_state": {"method": "r²SCAN+U", "program": "dft", "energy_above_hull_meV_per_atom": 0, "magnetic_order": "ferrimagnetic"}, "notes_on_the_results": {"notes": ["The force constants were fitted to the forces in 142 randomly displaced supercells, without the long-range forces of Born charges, which couldn't be calculated.", "The conductivity would be 21% higher without four-phonon scattering, and 1% lower in the relaxation-time approximation.", "Our own correction for the longest sound waves, which phono3py's mesh samples poorly, gives 4% of the conductivity.", "The grains' walls are taken to scatter every phonon. The conductivity in grains includes 0.46 W/(m K) of tunnelling, which was calculated again with the walls' scattering added to the modes' widths. The values by axis within one grain include tunnelling.", "Tunnelling isn't calculated again for the mean values without four-phonon scattering and with one isotope of each element, but is held at 0.46 W/(m K).", "By the fitted force constants, the lowest optical mode at Γ is 42 cm⁻¹, with 83% of its kinetic energy on O and 17% on La; and the lowest mode of the waves that double the cell, at q = (0, 1/2, 1), is 64 cm⁻¹, with 76% of its kinetic energy on La and 24% on O. A mode can be low because its atoms are heavy, so these shares needn't show which atom is held most loosely.", "A separate calculation of its harmonic spectrum, by frozen waves, found no imaginary mode at its own wavevectors.", "The remaining notes are on the crystal's structure and ground state.", "The crystal has moments on Cu, which has no U, and in our tests on such compounds the gap in r²SCAN+U was typically a third of HSE06's."]}, "run_times": {"this_property": ["Drawing of randomly displaced supercells: 2 s on 4 vCPUs (AMD EPYC).", "r²SCAN+U single point, 146 runs (spin-polarised): from 12 s (40 atoms, 9 k-points) to 38 s (50 atoms, 25 k-points) on 16 vCPUs (AMD EPYC), summing to 46 min.", "PBEsol+U single point, 12 runs (10 atoms, spin-polarised): from 5 s (50 k-points, light settings) to 20 s (80 k-points) on 4 vCPUs, summing to 2.4 min.", "PBEsol+U single point (10 atoms, 9×9×9 k-mesh, spin-polarised): 13 s on 16 vCPUs (AMD EPYC).", "PBEsol+U search for the lowest filling of the orbitals, 2 runs (10 atoms, 3×3×3 k-mesh, spin-polarised, light settings): 4 to 8 s each on 4 vCPUs.", "PBEsol+U relaxation, 2 runs (10 atoms, spin-polarised): 11 s (7×7×7 k-mesh, 2 steps) and 13 s (162 k-points, 6 steps) on 16 vCPUs (AMD EPYC).", "PBEsol+U single point with band energies, 6 runs (10 atoms, 9×9×9 k-mesh, spin-polarised): from 11 s (bands at 15 k-points) to 23 s (bands at 585 k-points) on 16 vCPUs (AMD EPYC), summing to 99 s.", "phono3py and FourPhonon, phonon Boltzmann transport with three-phonon scattering and randomly sampled four-phonon processes, after a fit of force constants to given forces (10 atoms, 1,215 three-phonon q-points): 7.8 min on 16 vCPUs (AMD EPYC).", "Together these used 15 vCPU-hours."]}}